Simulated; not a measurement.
{"formula": "SnS", "space_group": "Pnma", "property": "relaxed structure and ground state", "method": {"name": "rev-vdW-DF2", "program": "VASP 6.6.1", "in_general": "The crystal is relaxed with density functional theory in VASP, a plane-wave PAW code, using rev-vdW-DF2, a nonlocal van der Waals functional, with spin. DFT starts from a learned potential's guess (PET-MAD or PET-OMat) where that lies near the starting structure, and from the starting structure too where the guess goes far. A few collinear magnetic orders are tried wherever a moment survives, and the relaxation keeps the starting symmetry unless such an order lowers it. All this is at 0 K, for perfectly ordered crystals, without zero-point energy, spin–orbit coupling or a Hubbard U. VASP gives the energies, forces and stresses, and our own optimiser moves the atoms and the cell, with the stress corrected for the finite cutoff."}, "structure": {"cell": {"a": 11.291, "b": 4.018, "c": 4.341}, "sites": [["Sn", "4c", 0.1198, 0.25, 0.121], ["S", "4c", 0.3519, 0.25, 0.0261]], "relaxed_in": "rev-vdW-DF2", "starting_structure": "a measured one from the Crystallography Open Database", "before_relaxation": {"space_group": "Pnma", "cell": {"a": 11.2, "b": 3.987, "c": 4.334}, "sites": [["Sn", "4c", 0.1194, 0.25, 0.1198], ["S", "4c", 0.3508, 0.25, 0.0207]]}}, "values": {"volume_Å3_per_atom": 24.61, "density_g_per_cm3": 5.09, "formation_energy_eV_per_atom": -0.544, "band_gap_eV": 0.82, "least_direct_gap_eV": 0.94, "magnetic_order": "none"}, "measured": ["Measured at an unlisted temperature: a = 11.200 Å, b = 3.987 Å and c = 4.334 Å (Zeitschrift für Kristallographie 148, 295, 1978; COD 8104281). The relaxed volume is 1.8% larger. In the measured cell, the relaxed fractional coordinates put every atom within 0.03 Å of its measured place."], "notes_on_the_results": {"notes": ["Relaxed SnS: space group Pnma, 8 atoms in the primitive cell, 24.61 Å³ per atom, 5.09 g/cm³", "Neighbours: Sn has 5 S (1 at 2.65, 2 at 2.69 and 2 at 3.29 Å) [SnS₃ trigonal pyramid; 1 more S at 3.39 Å]. S has 5 Sn (1 at 2.65, 2 at 2.69 and 2 at 3.29 Å). The shortest Sn–Sn distance is 3.53 Å.", "The strongest bonds, judged by their lengths, form layers, and the shortest contact between those is Sn–S at 3.39 Å.", "Formation energy: −0.544 eV per atom, from grey Sn (space group Fd-3m) and orthorhombic S₈ (space group Fddd).", "Magnetism: no moments survive from a start with parallel spins.", "Band gap (rev-vdW-DF2): 0.82 eV, indirect, from a point near k = (0, 0, 0.46) to a point near k = (0, 0.33, 0). The least direct gap is 0.94 eV, at a point near k = (0, 0.32, 0). Here k is in the reciprocal axes of the conventional cell."]}, "run_times": {"this_calculation": ["VASP, rev-vdW-DF2 single point (8 atoms, 24 k-points, spin-polarised, light settings): 38 s on 16 vCPUs (Intel Xeon).", "The learned potential PET-OMat, finite-difference Hessian to precondition DFT's relaxation, 3 runs (8 atoms): 8 to 10 s each on 4 vCPUs (Intel Xeon), summing to 28 s.", "VASP, rev-vdW-DF2 relaxation, 3 runs (8 atoms): from 2.3 min (24 k-points, 6 steps) to 3.3 min (100 k-points, 4 steps) on 16 vCPUs (AMD EPYC), summing to 8.1 min.", "VASP, rev-vdW-DF2 single point with band energies (8 atoms, 50 k-points, bands at 146 k-points): 2.5 min on 16 vCPUs (AMD EPYC).", "Together these used 3.0 vCPU-hours."]}}